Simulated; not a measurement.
{"material": "amorphous SiO₂/largely crystalline HfO₂ with an oxide layer of 75% Bi and 25% La", "family": "dipole layers between amorphous silica and largely crystalline hafnia", "design": {"dopant": "La", "codopant": "Bi", "share": 75}, "added_cations_1e14_per_cm2": {"Bi": 5.44, "La": 1.81}, "method": "Learned potentials made this structure. NEP89 quenched the two films, and PET-MAD relaxed them, and then, with every mass set to 25 u, melted the middle of the stack at 5000 K, held it at 3200 K for 4.5 ps, cooled it to 1400 K in 9 ps and then to 100 K, and relaxed it. r²SCAN at 500 eV (PAW, Γ point, dipole correction) then relaxed it for up to 12 steps, towards 0.12 eV/Å. Atoms tagged 0 stayed where the potentials put them, and those tagged 2 moved as one body. The undoped stacks' and crystalline oxides' values were calculated beforehand in the DFT code, with the same PAW files. A threshold shift is the vacuum step of a blank, which is the same stack with a layer of HfO₂, less this stack's.", "check_against_measurements": "This method missed its check: for six elements, differences between mean shifts were 0.32 V off, where 0.25 was allowed and predicting no change gives 0.44. That supports a large change's direction, and not its size. The other quantities are unchecked. No measured shift was compared for Bi.", "limits": "There is no silicon channel, gate metal or fixed charge, and the layer was put at the interface by hand. The potentials have no explicit long-range electrostatics. PET-MAD's energies favour large dipoles more than r²SCAN's do, so it probably exaggerates differences between layers. The slab's free faces can set its gap. The melt's height is fixed by an assumed volume for each oxide, which the added thickness mostly repeats.", "note": "This is one small glass. Its step scatters from glass to glass by 0.6 to 1.2 V, depending on the layer, so only the mean of many is a prediction. A state's shares are as the DFT code divides it among the atoms, and another division would give other shares.", "zero_of_the_shifts": "The blank only adds HfO₂ to HfO₂, which should shift nothing, yet its vacuum step lies 0.26 ± 0.05 V from that of the stack with no layer, for an unknown cause. So the zero of these shifts is unsure by about that much, and those from the blank were mostly more negative than the measured ones.", "threshold_shift_of_all_cells_V": {"mean": -0.705, "standard_error": 0.06, "cells": 126, "mean_from_the_stack_with_no_layer": -0.448}, "r2SCAN": {"vacuum_step_hafnia_less_silica_eV": -0.424, "slab_gap_eV": 3.776, "highest_filled_state_shares": {"Si": 0.01, "O": 0.87, "Hf": 0.03, "La": 0.0, "Bi": 0.1}, "lowest_empty_state_shares": {"Si": 0.01, "O": 0.46, "Hf": 0.08, "La": 0.01, "Bi": 0.44}, "threshold_shift_V": -0.949, "largest_force_left_eV_per_angstrom": 0.088, "dopants": {"Bi": {"effective_coordination_number": 3.92, "oxygen_bond_angstrom": 2.212, "share_of_its_oxygens_on_Si": 0.35, "share_of_its_oxygens_on_Hf": 0.65}, "La": {"effective_coordination_number": 4.88, "oxygen_bond_angstrom": 2.396, "share_of_its_oxygens_on_Si": 0.67, "share_of_its_oxygens_on_Hf": 0.33}}, "Si_O_Si_bridges": 43, "oxygens_on_one_Si": 10, "O_O_bonds": 0}, "structure_from_the_learned_potentials": {"cell_angstrom": [10.5, 10.5, 29.0], "elements": "Si Si Si O Si O Si O O O O Si Si Si Si O O Si O Si Si O O Si O Si O O Si O O Si O Si O Si Si O Si Si Si O O O O O O O O Si O O O O Si O O O O O O O O O O O O O O O O O O Hf Hf O O O O O O O O O Hf O O O O O O O O Hf O O O Hf O Hf O O Hf O Hf Hf Hf O O O Hf O O Hf Hf O O Hf O O Hf Hf O O O Hf Hf O O Hf Hf O Hf O O O O Hf Hf O O Hf O O La O O Bi Bi O O O Bi O O Bi O O O O O La Bi Bi", "tags": "10111100011101110101110110100110100001000111000001010100100100000101011121111211211122212221211122121122112222222211222211212111121121211212122111111111111111111111", "positions_angstrom": [[1.964, 10.005, 10.496], [4.583, 10.281, 6.04], [4.412, 6.303, 10.212], [5.358, 0.019, 12.38], [8.94, 8.061, 12.242], [8.265, 3.599, 10.032], [7.96, 3.932, 8.426], [3.571, 0.845, 5.282], [2.392, 4.998, 7.544], [8.139, 7.201, 18.561], [5.754, 6.942, 9.576], [4.338, 6.756, 13.402], [2.43, 1.911, 5.799], [0.409, 1.379, 12.451], [4.527, 3.377, 10.199], [2.887, 0.48, 9.603], [4.439, 0.126, 7.643], [2.369, 3.56, 12.253], [9.932, 1.533, 7.299], [8.55, 2.17, 10.803], [4.052, 9.655, 12.919], [4.198, 6.433, 11.778], [4.771, 2.489, 8.821], [6.99, 0.132, 12.609], [4.35, 4.841, 9.576], [3.667, 1.329, 8.445], [3.008, 6.881, 9.652], [2.744, 3.464, 5.371], [8.448, 7.494, 6.597], [7.763, 1.572, 16.6], [1.61, 2.313, 12.976], [3.612, 7.319, 6.327], [1.393, 4.752, 11.869], [7.721, 10.218, 5.859], [0.664, 5.128, 5.678], [2.115, 6.365, 8.376], [6.062, 6.389, 8.066], [7.41, 1.461, 11.727], [2.249, 4.91, 5.92], [8.604, 1.15, 8.152], [9.87, 1.815, 5.695], [3.136, 2.942, 10.92], [0.976, 8.901, 9.707], [9.289, 7.668, 10.6], [9.361, 3.34, 5.357], [0.924, 1.578, 5.23], [7.606, 2.42, 7.967], [9.434, 7.773, 7.875], [8.337, 8.736, 5.557], [10.255, 7.788, 9.295], [4.711, 6.505, 7.206], [3.152, 10.269, 14.072], [7.852, 10.403, 7.471], [0.901, 0.373, 11.313], [9.651, 4.77, 6.101], [9.295, 4.494, 7.674], [0.653, 6.418, 9.105], [6.132, 10.405, 5.514], [3.072, 6.178, 5.271], [2.999, 9.263, 11.59], [4.128, 8.732, 5.741], [7.008, 7.414, 7.291], [8.808, 6.131, 5.767], [6.715, 4.896, 8.055], [2.352, 7.602, 7.337], [10.309, 1.877, 16.302], [8.712, 0.802, 5.115], [10.408, 8.306, 12.844], [2.51, 1.845, 7.426], [8.942, 1.01, 9.71], [5.69, 3.498, 11.293], [9.8, 2.392, 11.802], [8.785, 1.742, 23.811], [1.419, 6.988, 19.835], [6.6, 0.068, 19.872], [8.465, 8.894, 16.061], [0.175, 6.898, 18.23], [8.755, 3.493, 21.857], [7.789, 5.199, 20.031], [7.838, 1.756, 19.653], [1.1, 8.728, 23.885], [7.82, 9.922, 18.385], [5.087, 4.989, 16.686], [2.491, 5.273, 19.979], [4.909, 5.23, 22.341], [8.788, 8.734, 23.821], [8.752, 10.481, 21.865], [2.661, 6.613, 17.796], [6.029, 3.484, 22.045], [3.539, 1.735, 23.823], [8.758, 6.992, 21.855], [2.491, 1.676, 19.964], [0.785, 6.986, 22.056], [1.501, 3.482, 19.79], [2.827, 6.776, 13.949], [6.035, 8.734, 20.425], [3.541, 8.725, 23.811], [7.499, 6.983, 23.437], [5.156, 7.106, 18.479], [10.165, 5.238, 22.342], [5.306, 1.682, 20.281], [5.272, 5.262, 20.235], [7.494, 3.488, 23.437], [3.506, 6.964, 21.863], [6.584, 6.906, 19.863], [1.312, 0.006, 19.62], [10.165, 8.733, 22.354], [3.5, 10.487, 21.866], [3.5, 3.474, 21.857], [3.539, 5.221, 23.817], [10.166, 1.736, 22.349], [1.098, 1.736, 23.879], [1.096, 5.236, 23.875], [7.496, 10.485, 23.445], [4.088, 5.188, 18.449], [0.135, 8.742, 20.202], [0.777, 3.486, 22.059], [2.25, 10.482, 23.454], [6.35, 8.731, 23.869], [0.778, 10.483, 22.071], [6.828, 3.451, 20.01], [6.262, 3.409, 16.727], [6.344, 5.234, 23.866], [0.001, 1.712, 20.108], [8.786, 5.242, 23.808], [9.224, 5.346, 18.541], [4.008, 1.713, 18.457], [7.276, 0.549, 14.167], [9.383, 5.824, 16.351], [2.248, 6.978, 23.448], [9.415, 8.687, 17.794], [10.471, 5.345, 20.243], [4.908, 1.735, 22.347], [0.709, 8.587, 16.38], [6.346, 1.741, 23.87], [2.582, 8.728, 19.496], [10.389, 0.019, 18.15], [4.917, 8.729, 22.344], [9.398, 1.921, 18.228], [6.024, 10.485, 22.06], [7.955, 3.726, 18.006], [2.249, 3.482, 23.446], [6.031, 6.98, 22.046], [5.424, 3.406, 18.61], [1.395, 0.187, 15.618], [0.025, 3.628, 18.376], [4.857, 8.303, 13.43], [7.646, 6.36, 15.09], [6.782, 10.203, 16.309], [7.871, 9.328, 12.187], [8.287, 6.803, 13.058], [7.356, 4.149, 15.107], [5.476, 3.612, 13.398], [2.537, 0.34, 17.812], [4.942, 1.926, 16.573], [8.902, 2.179, 14.763], [5.147, 10.397, 18.474], [10.31, 0.672, 13.765], [2.873, 3.485, 18.217], [5.516, 5.746, 13.862], [3.468, 4.01, 13.344], [1.52, 6.958, 11.99], [3.798, 8.664, 17.774], [1.087, 6.541, 16.184]]}, "structure_after_r2SCAN": {"cell_angstrom": [10.5, 10.5, 29.0], "elements": "Si Si Si O Si O Si O O O O Si Si Si Si O O Si O Si Si O O Si O Si O O Si O O Si O Si O Si Si O Si Si Si O O O O O O O O Si O O O O Si O O O O O O O O O O O O O O O O O O Hf Hf O O O O O O O O O Hf O O O O O O O O Hf O O O Hf O Hf O O Hf O Hf Hf Hf O O O Hf O O Hf Hf O O Hf O O Hf Hf O O O Hf Hf O O Hf Hf O Hf O O O O Hf Hf O O Hf O O La O O Bi Bi O O O Bi O O Bi O O O O O La Bi Bi", "tags": "10111100011101110101110110100110100001000111000001010100100100000101011121111211211122212221211122121122112222222211222211212111121121211212122111111111111111111111", "positions_angstrom": [[1.993, 9.986, 10.462], [4.583, 10.281, 6.04], [4.418, 6.301, 10.192], [5.424, 0.043, 12.213], [8.972, 8.122, 12.176], [8.306, 3.632, 10.013], [7.96, 3.932, 8.426], [3.571, 0.845, 5.282], [2.392, 4.998, 7.544], [8.42, 7.474, 18.364], [5.755, 6.952, 9.568], [4.404, 6.811, 13.341], [2.43, 1.911, 5.799], [0.441, 1.351, 12.399], [4.535, 3.382, 10.197], [2.898, 0.485, 9.592], [4.439, 0.126, 7.643], [2.391, 3.55, 12.259], [9.932, 1.533, 7.299], [8.609, 2.201, 10.755], [4.135, 9.7, 12.796], [4.174, 6.434, 11.747], [4.771, 2.489, 8.821], [7.037, 0.208, 12.506], [4.35, 4.842, 9.554], [3.667, 1.329, 8.445], [3.012, 6.878, 9.638], [2.744, 3.464, 5.371], [8.448, 7.494, 6.597], [7.982, 1.777, 16.405], [1.639, 2.28, 12.957], [3.612, 7.319, 6.327], [1.397, 4.73, 11.885], [7.721, 10.218, 5.859], [0.664, 5.128, 5.678], [2.115, 6.365, 8.376], [6.062, 6.389, 8.066], [7.432, 1.535, 11.626], [2.249, 4.91, 5.92], [8.604, 1.15, 8.152], [9.87, 1.815, 5.695], [3.147, 2.946, 10.918], [1.007, 8.894, 9.659], [9.292, 7.704, 10.549], [9.361, 3.34, 5.357], [0.924, 1.578, 5.23], [7.606, 2.42, 7.967], [9.434, 7.773, 7.875], [8.337, 8.736, 5.557], [10.274, 7.798, 9.272], [4.711, 6.505, 7.206], [3.298, 10.399, 13.942], [7.852, 10.403, 7.471], [0.926, 0.342, 11.274], [9.651, 4.77, 6.101], [9.295, 4.494, 7.674], [0.656, 6.416, 9.101], [6.132, 10.405, 5.514], [3.072, 6.178, 5.271], [3.05, 9.25, 11.528], [4.128, 8.732, 5.741], [7.008, 7.414, 7.291], [8.808, 6.131, 5.767], [6.715, 4.896, 8.055], [2.352, 7.602, 7.337], [10.513, 2.247, 16.072], [8.712, 0.802, 5.115], [10.458, 8.333, 12.745], [2.51, 1.845, 7.426], [8.995, 1.019, 9.688], [5.691, 3.538, 11.287], [9.879, 2.399, 11.724], [9.116, 2.023, 23.578], [1.714, 7.264, 19.617], [6.88, 0.337, 19.652], [8.679, 9.079, 15.87], [0.446, 7.162, 18.023], [9.086, 3.774, 21.624], [8.081, 5.472, 19.824], [8.123, 2.019, 19.437], [1.432, 9.009, 23.652], [8.1, 10.161, 18.194], [5.444, 5.263, 16.499], [2.805, 5.566, 19.756], [5.241, 5.511, 22.108], [9.12, 9.015, 23.588], [9.083, 10.762, 21.632], [2.941, 6.87, 17.533], [6.36, 3.765, 21.812], [3.87, 2.016, 23.59], [9.089, 7.273, 21.623], [2.782, 1.957, 19.76], [1.116, 7.268, 21.823], [1.788, 3.777, 19.567], [2.902, 6.858, 13.914], [6.3, 9.008, 20.184], [3.872, 9.006, 23.578], [7.83, 7.264, 23.204], [5.432, 7.391, 18.251], [10.496, 5.519, 22.11], [5.602, 1.952, 20.06], [5.577, 5.541, 19.999], [7.825, 3.769, 23.204], [3.837, 7.245, 21.63], [6.868, 7.186, 19.641], [1.59, 0.288, 19.387], [10.496, 9.014, 22.121], [3.831, 10.768, 21.634], [3.832, 3.756, 21.624], [3.87, 5.502, 23.584], [10.497, 2.017, 22.116], [1.43, 2.017, 23.647], [1.427, 5.517, 23.642], [7.828, 10.766, 23.212], [4.388, 5.458, 18.23], [0.44, 9.033, 19.967], [1.108, 3.767, 21.826], [2.581, 10.763, 23.222], [6.681, 9.012, 23.636], [1.11, 10.764, 21.838], [7.13, 3.723, 19.796], [6.543, 3.62, 16.56], [6.675, 5.516, 23.634], [0.299, 1.994, 19.865], [9.117, 5.523, 23.575], [9.496, 5.615, 18.334], [4.282, 1.988, 18.269], [7.313, 0.696, 14.031], [9.555, 6.076, 16.183], [2.58, 7.259, 23.215], [9.689, 8.942, 17.568], [10.787, 5.617, 20.018], [5.24, 2.016, 22.114], [0.966, 8.835, 16.177], [6.678, 2.022, 23.637], [2.881, 9.002, 19.259], [10.664, 0.305, 17.888], [5.248, 9.01, 22.112], [9.681, 2.212, 18.017], [6.356, 10.766, 21.828], [8.24, 3.969, 17.811], [2.58, 3.763, 23.213], [6.362, 7.261, 21.814], [5.687, 3.662, 18.416], [1.597, 0.497, 15.488], [0.311, 3.918, 18.157], [4.929, 8.352, 13.326], [7.751, 6.524, 15.02], [7.009, 10.384, 16.143], [7.941, 9.411, 12.115], [8.31, 6.874, 12.974], [7.585, 4.329, 14.901], [5.501, 3.664, 13.398], [2.8, 0.626, 17.604], [5.166, 2.213, 16.351], [9.051, 2.394, 14.567], [5.414, 10.674, 18.253], [10.322, 0.677, 13.71], [3.15, 3.768, 17.996], [5.572, 5.796, 13.767], [3.475, 3.998, 13.36], [1.534, 6.943, 11.962], [4.068, 8.921, 17.532], [1.316, 6.772, 15.984]]}, "run_times": ["melt and quench of 2 cells with the learned potential PET-MAD, 64 runs (164 atoms): 2,636 to 8,797 s each on 4 vCPUs (AMD EPYC, Intel Xeon).", "r²SCAN relaxation, 127 runs (164 atoms): 116 to 1,249 s each on 16 vCPUs (AMD EPYC, Intel Xeon).", "HSE06 single point, 4 runs (164 atoms): 659 to 1,110 s each on 16 vCPUs (Intel Xeon)."]}